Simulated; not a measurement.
{"formula": "Sr2CrTaO6", "space_group": "Fm-3m", "property": "surface energy and band edges", "of": {"face": "(1 1 1)", "termination": "half a plane of Cr, with SrO3 at 1.14 Å beneath it as cut"}, "method": {"name": "r²SCAN+U (U = 1 eV on Cr) on a slab, with HSE06 for the band edges that are marked so", "program": "dft", "known_error": "Magnets with a gap are untested, and on ten faces of other crystals ionisation energies were on average 0.8 eV too low in r²SCAN and 0.4 eV off in HSE06, and up to 1.7 and 1.1 too low. No slab in those tests had a U."}, "notes": ["The slab was started in the crystal's magnetic order, and no other was tried at the face.", "The band edges are the crystal's own, and leave out the face's states in the gap.", "The moments are sizes, for each element's outermost atoms, however deep those lie. Each is within a sphere whose radius is about 0.4 of its atom's shortest bond, so a change in that bond at the face changes the value by that alone.", "The cut leaves half of one plane on each side, and a face that ends in a whole plane can have very different values.", "The cut breaks 22.2 Sr–O (2.79 Å) and 11.1 Cr–O (1.97 Å) bonds per nm², for the two new faces together.", "With a U, the d or f electrons at a face may have several states, and no other was sought.", "The slab is bare and stoichiometric. A learned potential (PET-OMat) chose its cut and starting positions, from which r²SCAN+U relaxed it, with its middle held. A reconstruction may have been missed.", "The values leave out spin–orbit coupling.", "The remaining notes are on the crystal's structure and ground state.", "In our tests on oxides, the gap in r²SCAN with a U missed measured ones by 0.5 eV on average, and was about as often too wide as too narrow.", "r²SCAN+U can choose the wrong magnetic order, or give one to a crystal that really has none."], "values": {"surface_energy_J_per_m2": 1.86, "ionisation_energy_eV": 4.01, "electron_affinity_eV": 1.42, "ionisation_energy_hse06_eV": 4.74, "electron_affinity_hse06_eV": 0.94, "gap_at_face_eV": 1.7, "empty_surface_states_below_conduction_bottom_eV": 0.89, "tensile_surface_stress_averaged_over_directions_N_per_m": -1.6, "outer_atoms_move_out_from_slab_middle_A": {"Cr": -0.37}, "moment_within_spheres_of_topmost_atoms_μB": {"Cr": 2.03}, "their_moment_within_spheres_in_the_crystal_μB": {"Cr": 2.37}}, "structure": {"cell": {"a": 7.895}, "sites": [["Sr", "8c", 0.25, 0.25, 0.25], ["Cr", "4a", 0, 0, 0], ["Ta", "4b", 0.5, 0.5, 0.5], ["O", "24e", 0.25, 0, 0]], "relaxed_in": "r²SCAN+U (U = 1 eV on Cr)", "starting_structure": "a calculated one from the Materials Project", "slab": {"atoms": 100, "thickness_A": 22.8, "surface_cell": {"a": 5.58, "b": 9.67, "gamma": 90.0}}}, "ground_state": {"method": "r²SCAN+U", "program": "dft", "energy_above_hull_meV_per_atom": 0, "magnetic_order": "antiferromagnetic"}, "run_times": {"this_property": ["The learned potential PET-OMat, first guess at the structure, which DFT may not use (20 atoms): 12 s on 4 vCPUs (AMD EPYC).", "The learned potential PET-OMat, screening and relaxations of candidate slabs, 4 runs: from 1.9 min (at most 96 atoms, 1 face) to 9.5 min (at most 200 atoms, 2 faces) on 16 vCPUs (AMD EPYC), summing to 19 min.", "r²SCAN+U single point, 8 runs (spin-polarised, cell with vacuum): from 25 s (40 atoms, 16 k-points) to 2.7 min (100 atoms, 12 k-points) on 16 vCPUs (AMD EPYC), summing to 8.4 min.", "r²SCAN+U single point, 3 runs (20 atoms, spin-polarised): from 16 s (4×4×4 k-mesh) to 18 s (72 k-points) on 4 vCPUs (AMD EPYC), summing to 50 s.", "r²SCAN+U relaxation in a fixed cell, 6 runs (spin-polarised, cell with vacuum): from 29 s (40 atoms, 9 k-points, 6 steps) to 3.6 min (100 atoms, 6 k-points, 8 steps) on 16 vCPUs (AMD EPYC), summing to 9.9 min.", "r²SCAN+U single point with band energies, 3 runs (spin-polarised, cell with vacuum): from 82 s (60 atoms, 16 k-points, bands at 17 k-points) to 5.9 min (100 atoms, 12 k-points, bands at 18 k-points) on 16 vCPUs (AMD EPYC), summing to 10 min.", "r²SCAN+U single point with band energies (20 atoms, 32 k-points, bands at 1 k-point, spin-polarised): 14 s on 4 vCPUs (AMD EPYC).", "HSE06 single point with band energies (20 atoms, 32 k-points, bands at 1 k-point, spin-polarised): 23 s on 16 vCPUs (AMD EPYC).", "r²SCAN+U single point (40 atoms, 9 k-points, spin-polarised, cell with vacuum): 37 s on 4 vCPUs (AMD EPYC).", "r²SCAN+U single point (60 atoms, 6 k-points, spin-polarised, cell with vacuum): 37 s on 16 vCPUs (AMD EPYC).", "HSE06 single point, 3 runs (spin-polarised, cell with vacuum): from 2.2 min (40 atoms, 9 k-points) to 5.2 min (60 atoms, 6 k-points) on 16 vCPUs (AMD EPYC), summing to 10 min.", "Together these used 16 vCPU-hours.", "These runs were for 3 cuts of its faces together."]}}